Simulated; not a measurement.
{"formula": "Hf6FeGa2", "space_group": "P-62m", "property": "magnetic moments under pressure", "method": {"name": "r²SCAN, from cells of slightly less and more volume with the shape and atoms relaxed, at 0 K", "program": "dft", "known_error": "In our tests of r²SCAN on three strongly magnetic metals, the net moment's fall with pressure was within 12% of the measured one in two of them, but three times too small in YFe₂, and in 29 crystals whose d ln m/d ln V was 1 or more, another meta-GGA found no magnetic order in half, and typically differed by a factor of two in the rest."}, "notes": ["The values leave out spin–orbit coupling.", "The remaining notes are on the crystal's structure and ground state.", "r²SCAN puts the magnetic metals Cr, Fe and Co too low in energy beside many of their compounds, so one that has been made can seem unstable, most of all where that element is among its competing phases.", "r²SCAN can give a metal moments that are too large, or that the real one lacks, and can choose the wrong order."], "caution": "The crystal's structure or ground state is in some doubt; see the notes after the results.", "values": {"log_moment_slope_with_log_volume": 5.33, "hydrostatic_bulk_modulus_GPa": 118}, "structure": {"cell": {"a": 7.726, "c": 3.338}, "sites": [["Hf", "3f", 0.3972, 0, 0], ["Hf", "3g", 0.749, 0, 0.5], ["Fe", "1a", 0, 0, 0], ["Ga", "2d", "1/3", "2/3", 0.5]], "relaxed_in": "r²SCAN", "starting_structure": "a calculated one from the Materials Project"}, "ground_state": {"method": "r²SCAN", "program": "dft", "energy_above_hull_meV_per_atom": 33, "magnetic_order": "antiferromagnetic"}, "notes_on_the_results": {"notes": ["With 2% less and more volume (steps of 0.02 in ln V), and the shape and atoms relaxed, in the same magnetic order, the pressure changes by +2.45 and −2.27 GPa, which is a bulk modulus of 118 GPa. Each 1% of volume changes a by 0.27% and c by 0.45%.", "The integral of the spin density's size, which is 0.25 μB per atom, changes by −11.11% when squeezed and by +10.23% when stretched, so d ln m/d ln V is 5.33.", "The remaining notes are on the crystal's structure and ground state.", "In its magnetic order, a distortion shifts atoms by up to 0.02 Å, which is averaged out in the structure that is given."]}, "run_times": {"this_property": ["r²SCAN relaxation in a fixed cell, 8 runs (18 atoms, 270 k-points, spin-polarised): from 2.3 min (2 steps) to 4.4 min (4 steps) on 16 vCPUs (AMD EPYC), summing to 25 min."]}}